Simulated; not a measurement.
{"formula": "Rb2Ti4O9", "space_group": "C2/m", "property": "orbital make-up of the electronic states", "method": {"name": "r²SCAN, with Löwdin's projections of the states", "program": "our DFT code", "known_error": "In our tests on 61 crystals, our DFT code and VASP agreed within 0.05 eV on a centre and 1 point on a share nine times in ten, but another choice of orbitals often changes a share by 10 to 60% of itself, and typically moves a centre by 0.1 eV, or by 0.3 for an early metal's d and 0.7 for a metal's p."}, "notes": ["Our DFT code projects the states on free atoms' orbitals, made orthogonal by Löwdin's method, and our own script averages over energy, so counts and shares are approximate.", "A shell's centre is the mean energy of the middle 80% of its filled states, over all its element's atoms, and its marks are the means around their 10% and 90% points. Its count includes its share of the bonds, so a formally empty shell has one too.", "What a shell has below the lowest energy that is counted, as in the 2s bands of N, O and F, is left out, so its count can be short.", "Energies are from the valence-band top, and states are counted down to −12 eV, or −17 for Rb 4p. A shell may have gaps between its marks, so its centre is a mean and needn't be a level. Weight in a distant band can pull a mark far out, and the centre too.", "The shares of the highest filled and the lowest empty state are means over any states that are degenerate with them. Those within 0.3 eV can differ, since a flatter band nearby can outweigh that state.", "The rest of the states lies in shells that aren't named, such as most elements' outer s, or in no orbital, as between the atoms. Most metals' empty p shells aren't projected on, so their neighbours' counts and shares take in part of that weight.", "These states are calculated without spin–orbit coupling, which would split Rb 4p.", "The remaining notes are on the crystal's structure and ground state.", "In a wide-gap oxide of Ti, V, Nb, Ta, Mo or W, the gap in r²SCAN is typically 0 to 15% below the measured edge of absorption, by our tests."], "values": {"filled_shells": {"Rb 4p": {"electrons_per_atom": 6.0, "centre_eV": -8.79, "lower_mark_eV": -9.2, "upper_mark_eV": -8.4}, "Ti 3d": {"electrons_per_atom": 2.0, "centre_eV": -2.64, "lower_mark_eV": -4.1, "upper_mark_eV": -0.9}, "O 2p": {"electrons_per_atom": 4.9, "centre_eV": -1.88, "lower_mark_eV": -3.8, "upper_mark_eV": -0.4}}, "shares_within_0.3_eV_of_the_valence_band_top_percent": {"O 2p": 94, "Ti 3d": 5, "the rest": 2}, "shares_within_0.3_eV_of_the_conduction_band_bottom_percent": {"Ti 3d": 91, "O 2p": 7, "the rest": 2}, "shares_of_the_highest_filled_state_percent": {"O 2p": 93, "Ti 3d": 6, "the rest": 1}, "shares_of_the_lowest_empty_state_percent": {"Ti 3d": 97, "O 2p": 3}}, "structure": {"cell": {"a": 19.095, "b": 3.794, "c": 12.07, "beta": 106.6}, "sites": [["Rb", "4i", 0.0205, 0, 0.331], ["Rb", "4i", 0.0839, 0, 0.0825], ["Ti", "4i", 0.2537, 0, 0.8342], ["Ti", "4i", 0.2952, 0, 0.6035], ["Ti", "4i", 0.3347, 0, 0.3756], ["Ti", "4i", 0.373, 0, 0.1394], ["O", "4i", 0.1544, 0, 0.8565], ["O", "4i", 0.1942, 0, 0.6414], ["O", "4i", 0.2305, 0, 0.4217], ["O", "4i", 0.2668, 0, 0.2001], ["O", "4i", 0.3145, 0, 0.9735], ["O", "4i", 0.3348, 0, 0.7565], ["O", "4i", 0.3727, 0, 0.5374], ["O", "4i", 0.4094, 0, 0.3172], ["O", "4i", 0.459, 0, 0.1215]], "relaxed_in": "r²SCAN", "starting_structure": "a calculated one from the Materials Cloud three-dimensional crystals database, as copied in the data set Massive Atomic Diversity"}, "ground_state": {"method": "r²SCAN", "program": "our DFT code", "energy_above_hull_meV_per_atom": 0, "magnetic_order": "none"}, "notes_on_the_results": {"notes": ["The highest energy at which Rb 4p holds most of the states is −8.30 eV, and the next band begins 3.55 eV above that."]}, "run_times": {"this_property": ["Our DFT code, r²SCAN single point with density of states (30 atoms, 147 k-points, 1,125-point k-mesh for the density of states): 2.3 min on 16 vCPUs (AMD EPYC)."]}}